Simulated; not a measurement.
{"formula": "CeGdO2Te", "space_group": "I4mm", "property": "electric field gradients and quadrupole couplings", "method": {"name": "r²SCAN", "program": "dft", "known_error": "In our tests on 74 crystals, none a known magnet or with a U, 83 quadrupole couplings lay typically 10% from the measured ones, but small ones can be far off, and in four salts with nearly degenerate d orbitals Fe's Mössbauer splittings were mostly 1.6 to 3 times too large."}, "notes": ["The gradients are for atoms at rest. Vzz is the tensor's principal value of largest size. A coupling is the size of eQVzz/h, for the isotope's tabulated quadrupole moment Q (Stone, IAEA, INDC(NDS)-0833, 2021).", "Spin–orbit coupling is left out, which can move the gradients at and beside Ce, Gd and Te. In our tests it moved some heavy elements' by next to nothing, and Bi's in Bi₂Se₃ by over half.", "The gradient at Gd is less sure than the known error says: in our tests on three metals, Gd's was 0.4 to 1.6 times the measured one.", "The remaining notes are on the crystal's structure and ground state.", "r²SCAN leaves the 4f electron of trivalent Ce at the Fermi level, which can make an insulator a metal. A partly filled 4f shell has several states in r²SCAN, and a calculation can end in one that is up to 0.1 eV per atom above the lowest.", "Beside the open 4f shell of trivalent Ce, Eu or Yb, the gap in r²SCAN usually opens at the 4f levels, and was 4 to 8 times too narrow in our tests on five oxides.", "r²SCAN can choose the wrong magnetic order, or give one to a crystal that really has none."], "caution": "The crystal's structure or ground state is in some doubt; see the notes after the results.", "values": {"sites": {"Ce": {"Vzz_1e21_V_per_m2": null}, "Gd": {"Vzz_1e21_V_per_m2": 16.1, "asymmetry": 0.04, "isotope": "155Gd", "quadrupole_coupling_size_MHz": 493, "highest_NQR_line_MHz": 247}, "O": {"Vzz_1e21_V_per_m2": -0.94, "asymmetry": 0.16, "Vzz_axis": "at right angles to c", "isotope": "17O", "quadrupole_coupling_size_MHz": 0.584, "highest_NQR_line_MHz": 0.174}, "Te": {"Vzz_1e21_V_per_m2": -1.74, "asymmetry": 0.1}}}, "structure": {"cell": {"a": 4.019, "c": 12.793}, "sites": [["Ce", "2a", 0, 0, 0], ["Gd", "2a", 0, 0, 0.3196], ["O", "4b", 0, 0.5, 0.4055], ["Te", "2a", 0, 0, 0.6617]], "relaxed_in": "r²SCAN", "starting_structure": "a calculated one from the Open Quantum Materials Database"}, "ground_state": {"method": "r²SCAN", "program": "dft", "energy_above_hull_meV_per_atom": 7, "magnetic_order": "antiferromagnetic"}, "notes_on_the_results": {"notes": ["In 10²¹ V/m², Vzz comes out as +4.37 (asymmetry 0.24) at Ce. That isn't given as a value, since the f shell may be partly filled, and this calculation can't be relied on for which of its orbitals are filled.", "By Löwdin's projections, O's p orbital along the axis of Vzz holds 1.63 electrons, and the two across it 1.64 each on average. These counts move charge from anions to cations, so they compare only between sites with like neighbours, and to about 0.03 electron. In our tests an imbalance of under 0.2 electron followed the gradient poorly.", "The gradients are those of the magnetic state, whose order, uneven filling of the orbitals or slight distortion can give a site a gradient or an asymmetry that the structure's symmetry forbids. Where it makes a site's atoms differ, the largest is given. Vzz runs from −0.94 to −0.77 at O. An NQR line leaves out the hyperfine field of that order, which would split it.", "The remaining notes are on the crystal's structure and ground state.", "In its magnetic order, a distortion strains the crystal by up to 0.3% and shifts atoms by up to 0.03 Å, which is averaged out in the structure that is given."]}, "run_times": {"this_property": ["r²SCAN single point with electric field gradients (10 atoms, 200 k-points, spin-polarised): 3.6 min on 16 vCPUs (Intel Xeon).", "r²SCAN single point (10 atoms, 200 k-points, spin-polarised): 72 s on 16 vCPUs (Intel Xeon).", "Together these used 77 vCPU-minutes."]}}